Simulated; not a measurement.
{"material": "Mo₃S₄ on Si(110)", "family": "metallic compounds on silicon and germanium", "design": {"semiconductor": "Si", "face": "(110)", "contact": "Mo3S4"}, "name": "Mo₃S₄ on Si(110)", "semiconductor": "Si", "semiconductor_face": "(110)", "contact": "Mo3S4", "contact_structure": "relaxed from COD 1539033", "contact_space_group": "R-3", "spin": "none, so any magnetic order is left out", "terminating_element": null, "segregated_element": null, "method": "Periodic cells of alternating semiconductor and contact, each with two interfaces and its own orientation of the contact, which takes the strain. The learned potential PET-MAD chose each cell's endings and arrangement. Our DFT code then relaxed all but the semiconductor's middle in r²SCAN (PAW, 480 eV). A barrier joins r²SCAN's Fermi level to the bulk's HSE06 band edges through the electrostatic potential in that middle, with spin–orbit coupling in the valence edge. It and the interface energy are means of the cell's two interfaces. The interface energy is against the bulk semiconductor and the strained contact, whose strain energy is the learned potential's, at the chemical potentials given, which are in the middle of any range that is left free, and against the pure element for any added atoms. That with no reservoir has each cell at the potentials that favour it least, of those that the two crystals allow. A relaxation has settled once its forces are under 0.12 eV/Å and the next step promises under 0.03 eV, or once they are under 0.35 eV/Å and two steps have gained under 0.03 eV.", "check_against_measurements": {"summary": "This method failed its comparison with measurements on such contacts. Against published barriers of 12 compound contacts on Si and Ge, half of them sputtered nitrides and most with one reading, it was 0.30 eV off (root mean square). The difference between two contacts was 0.36 eV off, which is worse than the 0.26 eV of predicting none, and had the right sign in only 7 of 18 pairs that differ by 0.2 eV or more. Three of the nitrides, including the worst miss, had an amorphous layer at the interface, which the calculation lacks, but it fails without them too. SiGe and interface energies are unchecked. So these values are this method's, and aren't known to be a real contact's.", "properties": {}}, "notes": ["every interface is clean and at 0 K; the search lets the outer 3 to 4 Å of each crystal mix, which for a reactive metal can take up most or all of the contact, as that may be only 11 Å thick", "the search is short and can miss the lowest arrangement, and the barriers have no image lowering or band bending", "the k-mesh is shifted to leave out the zone's centre, so states at a band's very edge aren't sampled; a negative barrier means that the Fermi level lies in the band, and its size is rough", "VASP supplied the band edges' small steps from the k-mesh to the true extrema, and the spin–orbit shift"], "caution": "Some of these results are doubtful; see the notes after them.", "electron_barrier_eV": 0.18, "hole_barrier_eV": 0.94, "hse06_band_gap_eV": 1.12, "interface_energy_J_per_m2": 0.63, "interface_energy_with_no_reservoir_J_per_m2": 1.08, "values_are": "means over the cells", "cells_without_a_result": 0, "barrier_standard_error_eV": 0.13, "barrier_standard_error_is": "from the difference between a cell's two interfaces", "chemical_potentials_against_the_elements_eV": {"Si": 0.0, "Mo": -0.92, "S": -0.69}, "cells": [{"contact_face": "(01-12)", "contact_strains_percent": [3.0, 1.9], "area_angstrom2": 62.8, "formula": "Mo18S29Si78", "electron_barrier_eV": 0.19, "hole_barrier_eV": 0.93, "interface_energy_J_per_m2": 0.64, "rough_electron_barriers_at_the_semiconductors_upper_and_lower_faces_from_the_field_in_its_middle_eV": [-0.17, 0.55], "k_mesh": [4, 4, 1], "largest_force_eV_per_angstrom": 0.082, "relaxation_settled": true, "thickest_mixed_layer_angstrom": 0.5, "contact_atoms": 47, "contact_atoms_over_3.6_angstrom_from_the_semiconductors": 32, "structure_from_the_learned_potential": {"lattice_angstrom": [[3.846, 5.44, 0.0], [-7.693, 5.44, 0.0], [0.571, -2.165, 39.895]], "species": ["Mo", "Mo", "S", "S", "Mo", "Mo", "S", "S", "S", "S", "Si", "Si", "Si", "Si", "Si", "Si", "Si", "Si", "Si", "Si", "Si", "Si", "Si", "Si", "Si", "Si", "Si", "Si", "Si", "Si", "Si", "Si", "Si", "Si", "Si", "Si", "Si", "Si", "Si", "Si", "Si", "Si", "Si", "Si", "Si", "Si", "Si", "Si", "Si", "Si", "Si", "Si", "Si", "Si", "Si", "Si", "Si", "Si", "Si", "Si", "Si", "Si", "Si", "Si", "Si", "Si", "Si", "Si", "Si", "Si", "Si", "Si", "Si", "Si", "Si", "Si", "Si", "Si", "Si", "Si", "Si", "Si", "Si", "S", "Si", "Si", "Si", "Si", "Si", "S", "S", "S", "S", "Mo", "Mo", "S", "S", "Mo", "Mo", "S", "S", "Mo", "Mo", "S", "S", "S", "S", "Mo", "Mo", "S", "S", "Mo", "Mo", "S", "S", "Mo", "Mo", "S", "S", "S", "S", "Mo", "Mo", "S", "S"], "cartesian_positions_angstrom": [[-4.474, 4.628, -15.845], [-3.431, 8.333, -15.529], [-6.788, 5.425, -15.166], [1.951, 3.348, -15.003], [-2.338, 5.904, -14.717], [-4.916, 6.725, -14.006], [-3.907, 4.604, -13.426], [-1.38, 1.628, -13.37], [-2.799, 7.66, -13.271], [-0.328, 5.421, -13.307], [-7.215, 6.047, -13.024], [-5.738, 8.166, -11.83], [-0.007, 4.144, -11.666], [-1.757, 2.618, -11.48], [-3.797, 3.79, -11.445], [-3.892, 9.739, -11.447], [-2.082, 8.286, -11.307], [-5.73, 6.898, -9.741], [-3.878, 5.398, -9.67], [0.035, 5.414, -9.657], [-1.941, 6.71, -9.592], [1.936, 6.789, -9.527], [0.036, 0.099, -9.499], [-5.737, 8.171, -7.738], [-1.931, 8.124, -7.685], [-3.874, 4.078, -7.704], [0.02, 4.082, -7.713], [-1.931, 2.759, -7.665], [-3.816, 9.528, -7.66], [-1.92, 6.779, -5.759], [-5.763, 6.819, -5.791], [-1.922, 1.365, -5.766], [-3.859, 5.439, -5.776], [0.011, 0.013, -5.753], [0.01, 5.432, -5.776], [-3.846, 4.08, -3.846], [-3.846, 9.519, -3.846], [0.0, 4.08, -3.846], [-1.923, 8.159, -3.846], [1.923, 2.72, -3.846], [-1.923, 2.72, -3.846], [-1.923, 6.8, -1.923], [-5.77, 6.8, -1.923], [-1.923, 1.36, -1.923], [-3.846, 5.44, -1.923], [0.0, 0.0, -1.923], [0.0, 5.44, -1.923], [-3.846, 4.08, 0.0], [-3.846, 9.519, 0.0], [0.0, 4.08, 0.0], [-1.923, 8.159, 0.0], [1.923, 2.72, 0.0], [-1.923, 2.72, 0.0], [-1.923, 6.8, 1.923], [-5.77, 6.8, 1.923], [-1.923, 1.36, 1.923], [-3.846, 5.44, 1.923], [0.0, 0.0, 1.923], [0.0, 5.44, 1.923], [-3.846, 4.08, 3.846], [-3.846, 9.519, 3.846], [0.0, 4.08, 3.846], [-1.923, 8.159, 3.846], [1.923, 2.72, 3.846], [-1.923, 2.72, 3.846], [-1.918, 6.798, 5.778], [-5.768, 6.813, 5.782], [-1.939, 1.324, 5.721], [-3.851, 5.454, 5.777], [0.01, 0.005, 5.765], [-0.015, 5.414, 5.781], [-1.973, 2.702, 7.596], [-3.823, 9.515, 7.683], [-1.907, 8.167, 7.703], [1.936, 2.741, 7.714], [-0.04, 4.038, 7.709], [-3.852, 4.104, 7.711], [1.829, 6.642, 9.377], [0.022, 0.079, 9.536], [-1.899, 6.826, 9.641], [-5.727, 6.866, 9.671], [-3.809, 5.445, 9.678], [-0.087, 5.286, 9.709], [-1.998, 2.372, 11.193], [-2.302, 8.082, 11.614], [-3.064, 4.283, 11.633], [-3.603, 10.012, 11.652], [-0.417, 3.923, 11.719], [1.398, 2.467, 11.739], [2.422, 4.017, 12.858], [-4.497, 3.304, 12.882], [-6.602, 6.106, 12.998], [-3.069, 6.854, 13.202], [-1.836, 4.818, 13.756], [-4.523, 5.285, 14.383], [-1.069, 2.71, 14.678], [-0.15, 6.008, 14.968], [-3.403, 3.023, 15.163], [-2.442, 6.73, 15.578], [-1.875, 9.224, 15.874], [-4.821, 7.095, 15.963], [-1.407, 4.415, 16.393], [-3.919, 5.007, 16.979], [-0.278, 0.477, 17.246], [-2.96, 2.831, 17.515], [0.63, 3.896, 17.672], [-2.036, 6.249, 17.901], [-6.082, 7.157, 18.154], [-0.865, 2.275, 18.771], [-5.147, 5.109, 19.151], [-4.299, 8.43, 19.272], [-7.524, 5.364, 19.557], [1.212, 3.809, 20.029], [1.82, 6.181, 20.288], [-1.173, 4.06, 20.421], [-5.457, 6.903, 20.789], [-0.256, 1.997, 21.415], [-4.349, 2.971, 21.747], [-6.935, 5.29, 21.933], [-3.338, 6.336, 22.017], [1.626, 3.244, 22.332], [-2.401, 4.153, 22.576], [-4.868, 4.835, 23.277], [-1.566, 2.008, 23.541], [-0.58, 5.372, 23.737]]}, "structure_relaxed_in_r2scan": {"lattice_angstrom": [[3.846, 5.44, 0.0], [-7.693, 5.44, 0.0], [0.645, -2.146, 39.948]], "species": ["Mo", "Mo", "S", "S", "Mo", "Mo", "S", "S", "S", "S", "Si", "Si", "Si", "Si", "Si", "Si", "Si", "Si", "Si", "Si", "Si", "Si", "Si", "Si", "Si", "Si", "Si", "Si", "Si", "Si", "Si", "Si", "Si", "Si", "Si", "Si", "Si", "Si", "Si", "Si", "Si", "Si", "Si", "Si", "Si", "Si", "Si", "Si", "Si", "Si", "Si", "Si", "Si", "Si", "Si", "Si", "Si", "Si", "Si", "Si", "Si", "Si", "Si", "Si", "Si", "Si", "Si", "Si", "Si", "Si", "Si", "Si", "Si", "Si", "Si", "Si", "Si", "Si", "Si", "Si", "Si", "Si", "Si", "S", "Si", "Si", "Si", "Si", "Si", "S", "S", "S", "S", "Mo", "Mo", "S", "S", "Mo", "Mo", "S", "S", "Mo", "Mo", "S", "S", "S", "S", "Mo", "Mo", "S", "S", "Mo", "Mo", "S", "S", "Mo", "Mo", "S", "S", "S", "S", "Mo", "Mo", "S", "S"], "cartesian_positions_angstrom": [[-4.436, 4.655, -15.849], [-3.457, 8.257, -15.536], [-6.799, 5.392, -15.189], [1.88, 3.299, -14.997], [-2.342, 5.896, -14.704], [-4.965, 6.731, -13.952], [-3.933, 4.624, -13.414], [-1.425, 1.612, -13.387], [-2.834, 7.622, -13.254], [-0.347, 5.457, -13.258], [-7.275, 6.014, -13.056], [-5.767, 8.175, -11.796], [-0.045, 4.132, -11.651], [-1.789, 2.602, -11.484], [-3.809, 3.803, -11.439], [-3.917, 9.734, -11.458], [-2.089, 8.29, -11.302], [-5.747, 6.892, -9.726], [-3.886, 5.401, -9.656], [0.017, 5.401, -9.654], [-1.949, 6.711, -9.588], [1.916, 6.774, -9.534], [0.02, 0.09, -9.5], [-5.744, 8.167, -7.733], [-1.93, 8.12, -7.686], [-3.877, 4.079, -7.701], [0.01, 4.076, -7.712], [-1.941, 2.752, -7.68], [-3.819, 9.521, -7.661], [-1.922, 6.78, -5.758], [-5.766, 6.818, -5.787], [-1.927, 1.366, -5.772], [-3.862, 5.438, -5.773], [0.006, 0.01, -5.758], [0.006, 5.427, -5.778], [-3.846, 4.08, -3.846], [-3.846, 9.519, -3.846], [0.0, 4.08, -3.846], [-1.923, 8.159, -3.846], [1.923, 2.72, -3.846], [-1.923, 2.72, -3.846], [-1.923, 6.8, -1.923], [-5.77, 6.8, -1.923], [-1.923, 1.36, -1.923], [-3.846, 5.44, -1.923], [0.0, 0.0, -1.923], [0.0, 5.44, -1.923], [-3.846, 4.08, 0.0], [-3.846, 9.519, 0.0], [0.0, 4.08, 0.0], [-1.923, 8.159, 0.0], [1.923, 2.72, 0.0], [-1.923, 2.72, 0.0], [-1.923, 6.8, 1.923], [-5.77, 6.8, 1.923], [-1.923, 1.36, 1.923], [-3.846, 5.44, 1.923], [0.0, 0.0, 1.923], [0.0, 5.44, 1.923], [-3.846, 4.08, 3.846], [-3.846, 9.519, 3.846], [0.0, 4.08, 3.846], [-1.923, 8.159, 3.846], [1.923, 2.72, 3.846], [-1.923, 2.72, 3.846], [-1.914, 6.804, 5.779], [-5.764, 6.817, 5.786], [-1.936, 1.335, 5.73], [-3.848, 5.452, 5.778], [0.01, 0.003, 5.77], [-0.012, 5.414, 5.782], [-1.964, 2.713, 7.606], [-3.822, 9.515, 7.685], [-1.904, 8.166, 7.707], [1.936, 2.737, 7.721], [-0.028, 4.054, 7.716], [-3.852, 4.11, 7.713], [1.838, 6.672, 9.395], [0.012, 0.079, 9.535], [-1.89, 6.82, 9.639], [-5.73, 6.868, 9.686], [-3.807, 5.444, 9.68], [-0.065, 5.303, 9.712], [-1.966, 2.403, 11.21], [-2.347, 8.037, 11.636], [-3.125, 4.243, 11.627], [-3.618, 10.013, 11.65], [-0.405, 4.013, 11.756], [1.377, 2.498, 11.736], [2.448, 3.986, 12.891], [-4.556, 3.321, 12.874], [-6.685, 6.137, 12.981], [-3.166, 6.845, 13.198], [-1.894, 4.838, 13.708], [-4.629, 5.304, 14.346], [-1.021, 2.761, 14.703], [-0.145, 6.007, 14.952], [-3.433, 3.055, 15.134], [-2.506, 6.704, 15.531], [-1.907, 9.206, 15.838], [-4.875, 7.106, 15.966], [-1.343, 4.446, 16.371], [-3.921, 5.001, 16.899], [-0.263, 0.442, 17.316], [-2.885, 2.861, 17.475], [0.671, 3.966, 17.675], [-2.022, 6.23, 17.849], [-6.078, 7.17, 18.177], [-0.796, 2.342, 18.782], [-5.125, 5.076, 19.149], [-4.282, 8.414, 19.295], [-7.491, 5.328, 19.587], [1.312, 3.884, 20.008], [1.901, 6.219, 20.285], [-1.084, 4.113, 20.428], [-5.464, 6.854, 20.781], [-0.18, 2.013, 21.41], [-4.23, 3.033, 21.785], [-6.904, 5.248, 21.964], [-3.34, 6.314, 22.052], [1.693, 3.299, 22.282], [-2.297, 4.208, 22.618], [-4.845, 4.825, 23.342], [-1.448, 2.08, 23.528], [-0.508, 5.429, 23.802]]}}, {"contact_face": "(11-20)", "contact_strains_percent": [5.4, 1.9], "area_angstrom2": 62.8, "formula": "Mo12S22Si78", "electron_barrier_eV": 0.2, "hole_barrier_eV": 0.91, "interface_energy_J_per_m2": 0.5, "rough_electron_barriers_at_the_semiconductors_upper_and_lower_faces_from_the_field_in_its_middle_eV": [0.39, 0.02], "k_mesh": [4, 4, 1], "largest_force_eV_per_angstrom": 0.107, "relaxation_settled": true, "thickest_mixed_layer_angstrom": 0.5, "contact_atoms": 34, "contact_atoms_over_3.6_angstrom_from_the_semiconductors": 20, "structure_from_the_learned_potential": {"lattice_angstrom": [[3.846, 5.44, 0.0], [-7.693, 5.44, 0.0], [1.68, 1.814, 36.168]], "species": ["S", "Mo", "Mo", "S", "Mo", "S", "S", "S", "Si", "S", "S", "Si", "Si", "Si", "Si", "Si", "Si", "Si", "Si", "Si", "Si", "Si", "Si", "Si", "Si", "Si", "Si", "Si", "Si", "Si", "Si", "Si", "Si", "Si", "Si", "Si", "Si", "Si", "Si", "Si", "Si", "Si", "Si", "Si", "Si", "Si", "Si", "Si", "Si", "Si", "Si", "Si", "Si", "Si", "Si", "Si", "Si", "Si", "Si", "Si", "Si", "Si", "Si", "Si", "Si", "Si", "Si", "Si", "Si", "Si", "Si", "Si", "Si", "Si", "Si", "Si", "Si", "Si", "Si", "Si", "Si", "Si", "Si", "Si", "Si", "S", "Si", "Si", "Si", "S", "S", "S", "S", "Mo", "S", "Mo", "Mo", "S", "S", "Mo", "Mo", "S", "Mo", "S", "S", "S", "S", "Mo", "S", "Mo", "Mo", "S"], "cartesian_positions_angstrom": [[-3.351, 8.206, -16.389], [2.303, 3.934, -15.892], [-6.73, 5.076, -15.723], [0.249, 5.257, -15.391], [-1.248, 1.024, -15.171], [0.99, 1.956, -15.003], [-4.445, 4.929, -14.729], [-4.213, 10.082, -13.699], [-0.033, 5.789, -13.359], [-2.57, 2.083, -13.345], [-2.048, 6.925, -13.213], [-4.241, 5.962, -12.963], [0.174, 4.014, -11.724], [-5.579, 7.84, -11.726], [-3.887, 9.425, -11.606], [-1.929, 2.946, -11.45], [-1.875, 8.225, -11.437], [-3.865, 4.272, -11.352], [0.053, 5.394, -9.724], [3.828, 5.435, -9.704], [-1.914, 1.394, -9.652], [-5.795, 6.804, -9.616], [-1.883, 6.783, -9.574], [-3.86, 5.506, -9.421], [-3.851, 9.515, -7.748], [0.007, 4.104, -7.728], [-1.906, 2.723, -7.691], [1.904, 2.736, -7.708], [-1.902, 8.17, -7.674], [-3.827, 4.073, -7.596], [-1.92, 6.804, -5.76], [-5.775, 6.807, -5.78], [-1.91, 1.353, -5.773], [-3.846, 5.461, -5.726], [0.006, -0.012, -5.794], [0.002, 5.447, -5.782], [-3.846, 4.08, -3.846], [-3.846, 9.519, -3.846], [0.0, 4.08, -3.846], [-1.923, 8.159, -3.846], [1.923, 2.72, -3.846], [-1.923, 2.72, -3.846], [-1.923, 6.8, -1.923], [-5.77, 6.8, -1.923], [-1.923, 1.36, -1.923], [-3.846, 5.44, -1.923], [0.0, 0.0, -1.923], [0.0, 5.44, -1.923], [-3.846, 4.08, 0.0], [-3.846, 9.519, 0.0], [0.0, 4.08, 0.0], [-1.923, 8.159, 0.0], [1.923, 2.72, 0.0], [-1.923, 2.72, 0.0], [-1.923, 6.8, 1.923], [-5.77, 6.8, 1.923], [-1.923, 1.36, 1.923], [-3.846, 5.44, 1.923], [0.0, 0.0, 1.923], [0.0, 5.44, 1.923], [-3.846, 4.08, 3.846], [-3.846, 9.519, 3.846], [0.0, 4.08, 3.846], [-1.923, 8.159, 3.846], [1.923, 2.72, 3.846], [-1.923, 2.72, 3.846], [-1.927, 6.783, 5.758], [-5.768, 6.801, 5.766], [-1.933, 1.351, 5.753], [-3.854, 5.431, 5.795], [0.001, 0.011, 5.753], [-0.006, 5.426, 5.788], [-3.827, 9.502, 7.647], [1.938, 2.739, 7.679], [-1.965, 2.739, 7.643], [-1.918, 8.113, 7.694], [-0.014, 4.078, 7.745], [-3.87, 4.101, 7.758], [-0.026, 0.086, 9.48], [-5.712, 6.755, 9.54], [1.86, 6.768, 9.509], [-2.002, 6.811, 9.681], [-0.073, 5.439, 9.706], [-3.948, 5.226, 9.903], [-1.471, 8.724, 11.03], [-2.007, 2.8, 11.128], [-3.379, 9.964, 11.49], [-0.155, 3.882, 11.51], [1.576, 2.33, 11.604], [-3.335, 5.609, 12.242], [-4.776, 8.975, 12.748], [-6.707, 6.12, 12.938], [-1.078, 8.277, 13.195], [-2.597, 3.631, 13.514], [-0.252, 4.687, 13.53], [-4.592, 5.136, 14.256], [-2.13, 6.093, 14.323], [-4.027, 7.329, 15.11], [-1.939, 1.716, 14.844], [-3.799, 2.971, 15.766], [-1.34, 3.865, 15.768], [-5.644, 4.483, 16.338], [-3.385, 5.577, 16.581], [-0.999, 6.221, 16.485], [0.788, 2.751, 16.716], [-2.707, 3.538, 17.79], [2.976, 5.543, 18.039], [-6.206, 6.194, 18.102], [-3.997, 7.301, 18.321], [-0.614, 2.459, 18.684], [1.826, 3.415, 18.824], [-0.128, 4.668, 19.52]]}, "structure_relaxed_in_r2scan": {"lattice_angstrom": [[3.846, 5.44, 0.0], [-7.693, 5.44, 0.0], [1.736, 1.835, 36.294]], "species": ["S", "Mo", "Mo", "S", "Mo", "S", "S", "S", "Si", "S", "S", "Si", "Si", "Si", "Si", "Si", "Si", "Si", "Si", "Si", "Si", "Si", "Si", "Si", "Si", "Si", "Si", "Si", "Si", "Si", "Si", "Si", "Si", "Si", "Si", "Si", "Si", "Si", "Si", "Si", "Si", "Si", "Si", "Si", "Si", "Si", "Si", "Si", "Si", "Si", "Si", "Si", "Si", "Si", "Si", "Si", "Si", "Si", "Si", "Si", "Si", "Si", "Si", "Si", "Si", "Si", "Si", "Si", "Si", "Si", "Si", "Si", "Si", "Si", "Si", "Si", "Si", "Si", "Si", "Si", "Si", "Si", "Si", "Si", "Si", "S", "Si", "Si", "Si", "S", "S", "S", "S", "Mo", "S", "Mo", "Mo", "S", "S", "Mo", "Mo", "S", "Mo", "S", "S", "S", "S", "Mo", "S", "Mo", "Mo", "S"], "cartesian_positions_angstrom": [[-3.294, 8.247, -16.421], [2.316, 3.926, -15.95], [-6.712, 5.081, -15.771], [0.254, 5.298, -15.398], [-1.252, 1.012, -15.196], [0.99, 1.941, -15.009], [-4.407, 4.915, -14.775], [-4.198, 10.044, -13.751], [-0.068, 5.749, -13.351], [-2.566, 2.009, -13.312], [-2.035, 6.92, -13.229], [-4.238, 5.931, -13.005], [0.153, 3.986, -11.711], [-5.592, 7.832, -11.736], [-3.9, 9.433, -11.643], [-1.957, 2.922, -11.44], [-1.887, 8.232, -11.449], [-3.877, 4.272, -11.372], [0.039, 5.384, -9.714], [3.828, 5.429, -9.717], [-1.923, 1.379, -9.642], [-5.803, 6.809, -9.621], [-1.895, 6.784, -9.595], [-3.876, 5.498, -9.432], [-3.855, 9.513, -7.759], [0.001, 4.103, -7.72], [-1.912, 2.717, -7.692], [1.898, 2.73, -7.71], [-1.908, 8.162, -7.685], [-3.833, 4.075, -7.604], [-1.924, 6.809, -5.762], [-5.778, 6.806, -5.781], [-1.909, 1.355, -5.772], [-3.847, 5.455, -5.729], [0.004, -0.021, -5.799], [-0.002, 5.448, -5.779], [-3.846, 4.08, -3.846], [-3.846, 9.519, -3.846], [0.0, 4.08, -3.846], [-1.923, 8.159, -3.846], [1.923, 2.72, -3.846], [-1.923, 2.72, -3.846], [-1.923, 6.8, -1.923], [-5.77, 6.8, -1.923], [-1.923, 1.36, -1.923], [-3.846, 5.44, -1.923], [0.0, 0.0, -1.923], [0.0, 5.44, -1.923], [-3.846, 4.08, 0.0], [-3.846, 9.519, 0.0], [0.0, 4.08, 0.0], [-1.923, 8.159, 0.0], [1.923, 2.72, 0.0], [-1.923, 2.72, 0.0], [-1.923, 6.8, 1.923], [-5.77, 6.8, 1.923], [-1.923, 1.36, 1.923], [-3.846, 5.44, 1.923], [0.0, 0.0, 1.923], [0.0, 5.44, 1.923], [-3.846, 4.08, 3.846], [-3.846, 9.519, 3.846], [0.0, 4.08, 3.846], [-1.923, 8.159, 3.846], [1.923, 2.72, 3.846], [-1.923, 2.72, 3.846], [-1.921, 6.788, 5.758], [-5.756, 6.803, 5.766], [-1.928, 1.343, 5.747], [-3.845, 5.424, 5.804], [0.013, 0.006, 5.755], [-0.005, 5.418, 5.786], [-3.805, 9.497, 7.643], [1.948, 2.745, 7.674], [-1.97, 2.718, 7.642], [-1.897, 8.106, 7.69], [-0.017, 4.062, 7.737], [-3.864, 4.101, 7.772], [-0.003, 0.078, 9.475], [-5.699, 6.769, 9.535], [1.875, 6.731, 9.491], [-2.0, 6.8, 9.677], [-0.073, 5.422, 9.685], [-3.957, 5.228, 9.917], [-1.484, 8.732, 11.032], [-2.069, 2.803, 11.061], [-3.401, 9.95, 11.495], [-0.202, 3.855, 11.484], [1.554, 2.332, 11.589], [-3.358, 5.59, 12.227], [-4.887, 9.079, 12.728], [-6.714, 6.121, 12.932], [-1.089, 8.307, 13.229], [-2.603, 3.608, 13.436], [-0.286, 4.668, 13.519], [-4.607, 5.144, 14.246], [-2.146, 6.088, 14.295], [-4.08, 7.336, 15.136], [-1.902, 1.77, 14.788], [-3.775, 3.03, 15.726], [-1.356, 3.914, 15.736], [-5.628, 4.566, 16.392], [-3.408, 5.635, 16.574], [-1.004, 6.232, 16.495], [0.786, 2.807, 16.776], [-2.663, 3.598, 17.791], [2.942, 5.609, 18.192], [-6.173, 6.247, 18.196], [-3.963, 7.318, 18.393], [-0.577, 2.508, 18.703], [1.843, 3.411, 18.935], [-0.142, 4.644, 19.642]]}}, {"contact_face": "(11-20)", "contact_strains_percent": [5.4, 1.9], "area_angstrom2": 62.8, "formula": "Mo12S23Si75", "electron_barrier_eV": 0.08, "hole_barrier_eV": 1.04, "interface_energy_J_per_m2": 0.53, "rough_electron_barriers_at_the_semiconductors_upper_and_lower_faces_from_the_field_in_its_middle_eV": [0.36, -0.2], "k_mesh": [4, 4, 1], "largest_force_eV_per_angstrom": 0.129, "relaxation_settled": true, "thickest_mixed_layer_angstrom": 0.5, "contact_atoms": 35, "contact_atoms_over_3.6_angstrom_from_the_semiconductors": 22, "structure_from_the_learned_potential": {"lattice_angstrom": [[-3.846, 5.44, 0.0], [-7.693, -5.44, 0.0], [0.35, 3.947, 35.856]], "species": ["S", "Mo", "Mo", "S", "Mo", "S", "S", "S", "S", "S", "Si", "Si", "Si", "S", "Si", "Si", "Si", "Si", "Si", "Si", "Si", "Si", "Si", "Si", "Si", "Si", "Si", "Si", "Si", "Si", "Si", "Si", "Si", "Si", "Si", "Si", "Si", "Si", "Si", "Si", "Si", "Si", "Si", "Si", "Si", "Si", "Si", "Si", "Si", "Si", "Si", "Si", "Si", "Si", "Si", "Si", "Si", "Si", "Si", "Si", "Si", "Si", "Si", "Si", "Si", "Si", "Si", "Si", "Si", "Si", "Si", "Si", "Si", "Si", "Si", "Si", "Si", "Si", "Si", "Si", "Si", "Si", "Si", "S", "Si", "Si", "Si", "S", "S", "S", "S", "S", "Mo", "Mo", "Mo", "S", "S", "Mo", "Mo", "S", "Mo", "S", "S", "S", "S", "Mo", "S", "Mo", "Mo", "S"], "cartesian_positions_angstrom": [[-1.966, 0.382, -15.754], [-3.834, -1.103, -15.256], [-3.957, 1.541, -15.018], [-5.875, -2.358, -14.806], [-6.138, 0.068, -14.591], [-6.053, 2.539, -14.073], [-2.792, 3.235, -13.091], [-4.205, -0.056, -13.052], [-0.511, 0.724, -12.955], [-7.835, 0.059, -12.805], [-4.188, 4.358, -11.785], [-5.944, 2.783, -11.807], [-9.105, -3.194, -11.728], [-5.708, -2.695, -11.385], [-7.602, -1.416, -11.398], [-3.929, -1.339, -11.363], [-5.795, 1.447, -9.767], [-3.794, 5.379, -9.666], [-1.906, 1.289, -9.636], [-9.591, 1.374, -9.581], [-7.652, -0.0, -9.552], [-3.908, 0.063, -9.531], [-5.775, 2.749, -7.771], [-1.894, 2.704, -7.724], [-3.815, 4.061, -7.715], [-5.772, -2.703, -7.658], [-3.856, -1.338, -7.653], [-7.69, -1.342, -7.632], [-5.772, -4.09, -5.758], [-5.768, 1.388, -5.808], [-1.912, 1.356, -5.783], [-3.85, 0.021, -5.749], [0.003, -0.013, -5.782], [-7.684, 0.02, -5.737], [-3.846, -1.36, -3.846], [-3.846, 4.08, -3.846], [-7.693, -1.36, -3.846], [-1.923, 2.72, -3.846], [-5.77, -2.72, -3.846], [-5.77, 2.72, -3.846], [-1.923, 1.36, -1.923], [-5.77, -4.08, -1.923], [-5.77, 1.36, -1.923], [-7.693, 0.0, -1.923], [-3.846, 0.0, -1.923], [0.0, 0.0, -1.923], [-7.693, -1.36, 0.0], [-3.846, -1.36, 0.0], [-3.846, 4.08, 0.0], [-5.77, 2.72, 0.0], [-1.923, 2.72, 0.0], [-5.77, -2.72, 0.0], [-5.77, 1.36, 1.923], [-1.923, 1.36, 1.923], [-5.77, -4.08, 1.923], [0.0, 0.0, 1.923], [-7.693, 0.0, 1.923], [-3.846, 0.0, 1.923], [-3.846, 4.08, 3.846], [-7.693, -1.36, 3.846], [-3.846, -1.36, 3.846], [-5.77, -2.72, 3.846], [-5.77, 2.72, 3.846], [-1.923, 2.72, 3.846], [-5.778, -4.103, 5.708], [-5.753, 1.348, 5.822], [-1.942, 1.387, 5.804], [-3.825, -0.014, 5.784], [-0.033, 0.009, 5.754], [-7.696, 0.004, 5.764], [-5.778, -2.68, 7.544], [-3.792, -1.424, 7.684], [-3.895, 4.122, 7.689], [-7.729, -1.369, 7.672], [-1.98, 2.744, 7.761], [-5.736, 2.663, 7.817], [-5.766, -4.066, 9.373], [-7.76, -5.308, 9.547], [-7.734, -0.03, 9.611], [-3.72, -0.101, 9.616], [-5.712, 1.128, 9.704], [-2.011, 1.501, 9.798], [-5.974, -2.645, 11.163], [-4.024, 4.36, 11.296], [-7.903, -1.448, 11.508], [-2.326, 3.069, 11.714], [-4.479, -0.863, 11.712], [-5.383, 1.192, 11.925], [-9.284, 1.281, 12.597], [-7.256, -1.026, 13.623], [-3.611, -1.527, 13.622], [-2.564, 2.95, 13.778], [-7.205, 1.403, 13.857], [-9.346, -0.124, 14.636], [-5.566, -2.853, 14.678], [-7.435, -4.262, 15.305], [-5.305, 1.401, 15.328], [-7.131, 0.03, 16.137], [-7.178, 2.653, 16.2], [-9.171, -1.199, 16.76], [-9.492, 1.267, 16.913], [-5.46, -1.705, 16.842], [-5.441, 4.342, 17.023], [-7.369, 1.263, 18.144], [-3.482, 1.857, 18.346], [-3.355, 4.314, 18.452], [-7.442, -4.101, 18.787], [-5.674, 2.858, 19.002], [-1.855, 0.088, 19.07], [-3.752, -1.239, 19.703]]}, "structure_relaxed_in_r2scan": {"lattice_angstrom": [[-3.846, 5.44, 0.0], [-7.693, -5.44, 0.0], [0.532, 3.939, 35.861]], "species": ["S", "Mo", "Mo", "S", "Mo", "S", "S", "S", "S", "S", "Si", "Si", "Si", "S", "Si", "Si", "Si", "Si", "Si", "Si", "Si", "Si", "Si", "Si", "Si", "Si", "Si", "Si", "Si", "Si", "Si", "Si", "Si", "Si", "Si", "Si", "Si", "Si", "Si", "Si", "Si", "Si", "Si", "Si", "Si", "Si", "Si", "Si", "Si", "Si", "Si", "Si", "Si", "Si", "Si", "Si", "Si", "Si", "Si", "Si", "Si", "Si", "Si", "Si", "Si", "Si", "Si", "Si", "Si", "Si", "Si", "Si", "Si", "Si", "Si", "Si", "Si", "Si", "Si", "Si", "Si", "Si", "Si", "S", "Si", "Si", "Si", "S", "S", "S", "S", "S", "Mo", "Mo", "Mo", "S", "S", "Mo", "Mo", "S", "Mo", "S", "S", "S", "S", "Mo", "S", "Mo", "Mo", "S"], "cartesian_positions_angstrom": [[-2.054, 0.391, -15.736], [-3.863, -1.107, -15.196], [-4.017, 1.56, -15.036], [-5.873, -2.368, -14.761], [-6.194, 0.064, -14.546], [-6.109, 2.526, -14.106], [-2.812, 3.245, -13.089], [-4.285, 0.004, -13.0], [-0.526, 0.735, -12.957], [-7.909, 0.101, -12.755], [-4.199, 4.37, -11.786], [-5.96, 2.79, -11.815], [-9.146, -3.199, -11.726], [-5.748, -2.71, -11.407], [-7.649, -1.408, -11.383], [-3.971, -1.355, -11.388], [-5.802, 1.441, -9.782], [-3.806, 5.378, -9.672], [-1.931, 1.282, -9.638], [-9.606, 1.369, -9.589], [-7.663, 0.005, -9.553], [-3.917, 0.04, -9.543], [-5.787, 2.74, -7.784], [-1.906, 2.702, -7.728], [-3.828, 4.059, -7.719], [-5.784, -2.708, -7.669], [-3.869, -1.34, -7.658], [-7.703, -1.337, -7.634], [-5.779, -4.088, -5.764], [-5.773, 1.389, -5.809], [-1.92, 1.358, -5.785], [-3.854, 0.013, -5.75], [-0.0, -0.019, -5.785], [-7.689, 0.015, -5.737], [-3.846, -1.36, -3.846], [-3.846, 4.08, -3.846], [-7.693, -1.36, -3.846], [-1.923, 2.72, -3.846], [-5.77, -2.72, -3.846], [-5.77, 2.72, -3.846], [-1.923, 1.36, -1.923], [-5.77, -4.08, -1.923], [-5.77, 1.36, -1.923], [-7.693, 0.0, -1.923], [-3.846, 0.0, -1.923], [0.0, 0.0, -1.923], [-7.693, -1.36, 0.0], [-3.846, -1.36, 0.0], [-3.846, 4.08, 0.0], [-5.77, 2.72, 0.0], [-1.923, 2.72, 0.0], [-5.77, -2.72, 0.0], [-5.77, 1.36, 1.923], [-1.923, 1.36, 1.923], [-5.77, -4.08, 1.923], [0.0, 0.0, 1.923], [-7.693, 0.0, 1.923], [-3.846, 0.0, 1.923], [-3.846, 4.08, 3.846], [-7.693, -1.36, 3.846], [-3.846, -1.36, 3.846], [-5.77, -2.72, 3.846], [-5.77, 2.72, 3.846], [-1.923, 2.72, 3.846], [-5.776, -4.1, 5.708], [-5.748, 1.345, 5.828], [-1.938, 1.393, 5.803], [-3.815, -0.018, 5.786], [-0.026, 0.012, 5.747], [-7.69, -0.0, 5.772], [-5.776, -2.687, 7.545], [-3.797, -1.428, 7.676], [-3.887, 4.138, 7.683], [-7.724, -1.37, 7.682], [-1.974, 2.746, 7.764], [-5.728, 2.677, 7.809], [-5.763, -4.067, 9.379], [-7.752, -5.309, 9.545], [-7.721, -0.013, 9.599], [-3.728, -0.105, 9.605], [-5.701, 1.143, 9.695], [-2.014, 1.49, 9.789], [-5.974, -2.63, 11.152], [-4.078, 4.301, 11.245], [-7.921, -1.444, 11.465], [-2.338, 3.06, 11.692], [-4.501, -0.852, 11.713], [-5.383, 1.221, 11.919], [-9.316, 1.266, 12.568], [-7.27, -1.004, 13.601], [-3.645, -1.481, 13.624], [-2.571, 2.891, 13.751], [-7.23, 1.421, 13.831], [-9.358, -0.174, 14.592], [-5.607, -2.859, 14.641], [-7.423, -4.357, 15.261], [-5.342, 1.482, 15.305], [-7.162, 0.022, 16.106], [-7.154, 2.619, 16.286], [-9.215, -1.214, 16.718], [-9.461, 1.233, 16.838], [-5.409, -1.689, 16.753], [-5.441, 4.339, 17.07], [-7.337, 1.239, 18.181], [-3.423, 1.857, 18.43], [-3.338, 4.316, 18.513], [-7.383, -4.065, 18.802], [-5.592, 2.832, 19.06], [-1.77, 0.116, 19.088], [-3.626, -1.225, 19.695]]}}, {"contact_face": "(01-12)", "contact_strains_percent": [3.0, 1.9], "area_angstrom2": 62.8, "formula": "Mo19S28Si78", "electron_barrier_eV": 0.25, "hole_barrier_eV": 0.87, "interface_energy_J_per_m2": 0.85, "rough_electron_barriers_at_the_semiconductors_upper_and_lower_faces_from_the_field_in_its_middle_eV": [0.35, 0.15], "k_mesh": [4, 4, 1], "largest_force_eV_per_angstrom": 0.102, "relaxation_settled": true, "thickest_mixed_layer_angstrom": 0.0, "contact_atoms": 47, "contact_atoms_over_3.6_angstrom_from_the_semiconductors": 33, "structure_from_the_learned_potential": {"lattice_angstrom": [[-3.846, 5.44, 0.0], [-7.693, -5.44, 0.0], [0.838, 1.244, 39.812]], "species": ["Mo", "Mo", "S", "S", "Mo", "Mo", "S", "S", "S", "Mo", "Si", "S", "Si", "Si", "Si", "Si", "Si", "Si", "Si", "Si", "Si", "Si", "Si", "Si", "Si", "Si", "Si", "Si", "Si", "Si", "Si", "Si", "Si", "Si", "Si", "Si", "Si", "Si", "Si", "Si", "Si", "Si", "Si", "Si", "Si", "Si", "Si", "Si", "Si", "Si", "Si", "Si", "Si", "Si", "Si", "Si", "Si", "Si", "Si", "Si", "Si", "Si", "Si", "Si", "Si", "Si", "Si", "Si", "Si", "Si", "Si", "Si", "Si", "Si", "Si", "Si", "Si", "Si", "Si", "Si", "Si", "Si", "Si", "Si", "Si", "Si", "Si", "Si", "Si", "S", "S", "S", "S", "Mo", "Mo", "S", "S", "Mo", "Mo", "S", "S", "Mo", "Mo", "S", "S", "S", "S", "Mo", "Mo", "S", "S", "Mo", "Mo", "S", "S", "Mo", "Mo", "S", "S", "S", "S", "Mo", "Mo", "S", "S"], "cartesian_positions_angstrom": [[-7.095, -1.559, -15.792], [-10.218, 0.642, -15.462], [-8.612, -3.593, -15.017], [-3.652, 3.987, -14.981], [-7.711, 0.879, -14.712], [-9.091, -1.311, -14.016], [-6.191, 2.451, -13.62], [-6.716, -0.853, -13.416], [-3.685, 0.06, -13.288], [-3.815, 2.611, -13.113], [-1.71, 0.979, -13.074], [-9.575, 1.037, -13.086], [-4.218, 4.654, -11.86], [-7.602, -1.577, -11.525], [-1.989, 2.74, -11.509], [-5.802, 2.819, -11.516], [-3.843, -1.259, -11.478], [-5.655, -2.871, -11.461], [-7.697, -5.407, -9.68], [-7.64, -0.085, -9.66], [-5.801, 1.379, -9.635], [-3.853, 0.085, -9.57], [-9.544, 1.266, -9.551], [-1.904, 1.421, -9.558], [-3.858, 4.088, -7.745], [-3.853, -1.333, -7.684], [-5.79, 2.739, -7.708], [-7.654, -1.389, -7.696], [-5.736, -2.75, -7.668], [-9.615, -2.682, -7.655], [-5.759, -4.102, -5.755], [-5.768, 1.373, -5.779], [-1.922, 1.364, -5.762], [-3.849, 0.014, -5.759], [-0.006, -0.004, -5.793], [-7.674, -0.007, -5.778], [-3.846, -1.36, -3.846], [-3.846, 4.08, -3.846], [-7.693, -1.36, -3.846], [-1.923, 2.72, -3.846], [-5.77, -2.72, -3.846], [-5.77, 2.72, -3.846], [-1.923, 1.36, -1.923], [-5.77, -4.08, -1.923], [-5.77, 1.36, -1.923], [-7.693, 0.0, -1.923], [-3.846, 0.0, -1.923], [0.0, 0.0, -1.923], [-7.693, -1.36, 0.0], [-3.846, -1.36, 0.0], [-3.846, 4.08, 0.0], [-5.77, 2.72, 0.0], [-1.923, 2.72, 0.0], [-5.77, -2.72, 0.0], [-5.77, 1.36, 1.923], [-1.923, 1.36, 1.923], [-5.77, -4.08, 1.923], [0.0, 0.0, 1.923], [-7.693, 0.0, 1.923], [-3.846, 0.0, 1.923], [-3.846, 4.08, 3.846], [-7.693, -1.36, 3.846], [-3.846, -1.36, 3.846], [-5.77, -2.72, 3.846], [-5.77, 2.72, 3.846], [-1.923, 2.72, 3.846], [-5.763, -4.096, 5.763], [-5.762, 1.364, 5.785], [-1.949, 1.365, 5.768], [-3.855, -0.015, 5.791], [-0.019, 0.015, 5.776], [-7.681, -0.002, 5.745], [-7.672, -1.411, 7.617], [-1.974, 2.765, 7.664], [-5.742, -2.759, 7.696], [-3.892, 4.119, 7.72], [-3.842, -1.354, 7.747], [-5.764, 2.684, 7.75], [-7.636, -0.033, 9.487], [-2.035, 1.406, 9.57], [-9.561, 1.292, 9.621], [-0.068, 0.092, 9.635], [-5.803, 1.431, 9.78], [-3.796, -0.176, 9.819], [-7.394, -1.493, 11.282], [-6.586, 3.24, 11.351], [-5.408, -2.728, 11.482], [-9.301, -2.938, 11.619], [-4.627, 4.59, 11.682], [-7.208, -0.015, 12.84], [-2.945, 3.727, 12.862], [-1.538, 0.765, 12.918], [-6.384, -3.686, 13.212], [-7.808, 2.248, 13.56], [-9.12, -0.003, 14.367], [-5.57, 2.375, 14.532], [-4.454, -1.131, 14.779], [-6.587, 0.266, 15.134], [-5.901, -3.007, 15.502], [-8.056, -1.658, 15.813], [-10.904, 0.305, 15.969], [-7.257, 2.642, 16.245], [-8.626, 0.462, 16.95], [-3.158, 2.386, 17.195], [-6.261, 0.674, 17.459], [-2.241, -1.072, 17.604], [-5.305, -2.765, 17.818], [-3.702, 4.573, 18.11], [-5.055, 2.43, 18.722], [-9.143, -0.68, 19.114], [-8.15, -4.208, 19.223], [-2.487, 2.601, 19.503], [-1.971, -0.547, 19.961], [-3.999, 0.82, 20.241], [-6.856, 2.729, 20.356], [-10.953, -0.381, 20.74], [-4.603, 2.913, 21.351], [-6.848, -0.614, 21.698], [-2.214, 3.132, 21.875], [-5.886, -4.033, 22.018], [-1.307, -0.336, 22.277], [-7.375, 1.61, 22.516], [-8.755, -0.538, 23.202], [-5.099, 1.738, 23.512], [-4.122, -1.674, 23.649]]}, "structure_relaxed_in_r2scan": {"lattice_angstrom": [[-3.846, 5.44, 0.0], [-7.693, -5.44, 0.0], [0.777, 1.3, 39.891]], "species": ["Mo", "Mo", "S", "S", "Mo", "Mo", "S", "S", "S", "Mo", "Si", "S", "Si", "Si", "Si", "Si", "Si", "Si", "Si", "Si", "Si", "Si", "Si", "Si", "Si", "Si", "Si", "Si", "Si", "Si", "Si", "Si", "Si", "Si", "Si", "Si", "Si", "Si", "Si", "Si", "Si", "Si", "Si", "Si", "Si", "Si", "Si", "Si", "Si", "Si", "Si", "Si", "Si", "Si", "Si", "Si", "Si", "Si", "Si", "Si", "Si", "Si", "Si", "Si", "Si", "Si", "Si", "Si", "Si", "Si", "Si", "Si", "Si", "Si", "Si", "Si", "Si", "Si", "Si", "Si", "Si", "Si", "Si", "Si", "Si", "Si", "Si", "Si", "Si", "S", "S", "S", "S", "Mo", "Mo", "S", "S", "Mo", "Mo", "S", "S", "Mo", "Mo", "S", "S", "S", "S", "Mo", "Mo", "S", "S", "Mo", "Mo", "S", "S", "Mo", "Mo", "S", "S", "S", "S", "Mo", "Mo", "S", "S"], "cartesian_positions_angstrom": [[-7.032, -1.545, -15.77], [-10.213, 0.611, -15.456], [-8.543, -3.55, -15.082], [-3.532, 3.954, -14.93], [-7.708, 0.868, -14.681], [-8.992, -1.371, -13.877], [-6.217, 2.479, -13.57], [-6.644, -0.842, -13.44], [-3.709, 0.032, -13.202], [-3.853, 2.588, -13.127], [-1.742, 1.066, -13.075], [-9.607, 1.002, -13.077], [-4.253, 4.602, -11.825], [-7.638, -1.55, -11.541], [-2.068, 2.806, -11.456], [-5.871, 2.858, -11.452], [-3.938, -1.282, -11.437], [-5.721, -2.885, -11.456], [-7.693, -5.429, -9.661], [-7.659, -0.085, -9.66], [-5.822, 1.382, -9.617], [-3.887, 0.081, -9.551], [-9.565, 1.27, -9.536], [-1.913, 1.395, -9.564], [-3.866, 4.073, -7.735], [-3.866, -1.33, -7.672], [-5.803, 2.738, -7.699], [-7.672, -1.397, -7.706], [-5.743, -2.746, -7.67], [-9.625, -2.704, -7.66], [-5.762, -4.097, -5.756], [-5.778, 1.372, -5.774], [-1.924, 1.36, -5.758], [-3.852, 0.015, -5.753], [-0.003, -0.008, -5.794], [-7.68, -0.014, -5.785], [-3.846, -1.36, -3.846], [-3.846, 4.08, -3.846], [-7.693, -1.36, -3.846], [-1.923, 2.72, -3.846], [-5.77, -2.72, -3.846], [-5.77, 2.72, -3.846], [-1.923, 1.36, -1.923], [-5.77, -4.08, -1.923], [-5.77, 1.36, -1.923], [-7.693, 0.0, -1.923], [-3.846, 0.0, -1.923], [0.0, 0.0, -1.923], [-7.693, -1.36, 0.0], [-3.846, -1.36, 0.0], [-3.846, 4.08, 0.0], [-5.77, 2.72, 0.0], [-1.923, 2.72, 0.0], [-5.77, -2.72, 0.0], [-5.77, 1.36, 1.923], [-1.923, 1.36, 1.923], [-5.77, -4.08, 1.923], [0.0, 0.0, 1.923], [-7.693, 0.0, 1.923], [-3.846, 0.0, 1.923], [-3.846, 4.08, 3.846], [-7.693, -1.36, 3.846], [-3.846, -1.36, 3.846], [-5.77, -2.72, 3.846], [-5.77, 2.72, 3.846], [-1.923, 2.72, 3.846], [-5.76, -4.095, 5.764], [-5.759, 1.369, 5.785], [-1.944, 1.367, 5.764], [-3.849, -0.017, 5.793], [-0.014, 0.013, 5.776], [-7.674, -0.002, 5.742], [-7.661, -1.409, 7.613], [-1.956, 2.769, 7.655], [-5.73, -2.76, 7.695], [-3.885, 4.112, 7.712], [-3.837, -1.349, 7.748], [-5.763, 2.687, 7.748], [-7.625, -0.042, 9.483], [-2.007, 1.415, 9.552], [-9.552, 1.279, 9.608], [-0.055, 0.084, 9.623], [-5.803, 1.426, 9.783], [-3.773, -0.152, 9.819], [-7.412, -1.476, 11.298], [-6.582, 3.256, 11.332], [-5.445, -2.755, 11.474], [-9.298, -2.948, 11.608], [-4.611, 4.583, 11.674], [-7.273, 0.022, 12.842], [-2.958, 3.688, 12.861], [-1.542, 0.757, 12.914], [-6.364, -3.717, 13.243], [-7.842, 2.286, 13.53], [-9.154, -0.056, 14.398], [-5.62, 2.406, 14.538], [-4.54, -1.147, 14.784], [-6.677, 0.297, 15.151], [-5.922, -3.095, 15.546], [-8.078, -1.706, 15.857], [-10.93, 0.207, 16.051], [-7.326, 2.638, 16.236], [-8.659, 0.382, 16.994], [-3.172, 2.301, 17.343], [-6.319, 0.686, 17.497], [-2.335, -1.077, 17.656], [-5.326, -2.887, 17.871], [-3.761, 4.519, 18.204], [-5.135, 2.457, 18.797], [-9.153, -0.722, 19.203], [-8.178, -4.26, 19.323], [-2.467, 2.57, 19.601], [-2.057, -0.521, 20.017], [-4.04, 0.866, 20.298], [-6.912, 2.755, 20.422], [-10.932, -0.415, 20.814], [-4.61, 2.964, 21.397], [-6.861, -0.522, 21.818], [-2.204, 3.114, 21.993], [-5.932, -4.029, 22.095], [-1.343, -0.279, 22.291], [-7.436, 1.667, 22.66], [-8.769, -0.524, 23.309], [-5.138, 1.832, 23.585], [-4.188, -1.64, 23.749]]}}], "notes_on_the_results": {"notes": ["at electron barriers under 0.11 eV the Fermi level is inside r²SCAN's own conduction band, whose electrons may hold the barrier up", "the search could add or remove atoms at the chemical potentials given, as if from a reservoir, and the interface energy includes what that gained; had the two crystals been their only source, with pure elements left over, the same cells would give 1.08 J/m², or less if those elements reacted in turn"]}, "run_times": ["structure search with the learned potential PET-MAD, 4 runs (110 to 125 atoms): 520 to 659 s each on 16 vCPUs (AMD EPYC).", "r²SCAN relaxation in our DFT code, 4 runs (110 to 125 atoms): 74 to 168 s each on 16 vCPUs (AMD EPYC).", "r²SCAN single point in our DFT code (125 atoms): 264 s on 16 vCPUs (AMD EPYC).", "r²SCAN single point in our DFT code, 3 runs (110 to 125 atoms): 58 to 92 s each on 16 vCPUs (AMD EPYC, Intel Xeon)."]}